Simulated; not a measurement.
{"formula": "Cs8As2Se", "space_group": "Immm", "property": "Bader charges", "method": {"name": "r²SCAN+rVV10, with Bader's analysis of the density", "program": "our DFT code", "known_error": "In our tests on over 100 crystals, our DFT code's and VASP's mean charges of an element differed by 0.01 e in the median, and by about 0.3 e at most, in perchlorates, where our DFT code's match a calculation with all the electrons."}, "notes": ["A Bader charge is not an oxidation state: in a salt it's usually smaller, and in an alloy it also counts how the atoms share the space.", "Our own script averages the atoms' charges, and gives any maximum of the density on a bond between two like atoms of a non-metal or metalloid to those atoms."], "caution": "The crystal's structure or ground state is in some doubt; see the notes after the results.", "structure": {"cell": {"a": 6.02, "b": 8.684, "c": 18.138}, "sites": [["Cs", "4g", 0, 0.2723, 0], ["Cs", "4i", 0, 0, 0.1795], ["Cs", "8l", 0, 0.2329, 0.3506], ["As", "4j", 0.5, 0, 0.3181], ["Se", "2b", 0, 0.5, 0.5]], "relaxed_in": "r²SCAN+rVV10", "starting_structure": "a calculated one from the Alexandria database"}, "values": {"mean_charges_e": {"Cs": 0.65, "As": -1.86, "Se": -1.48}, "mean_basin_volumes_Å3": {"Cs": 39.0, "As": 53.5, "Se": 49.4}}, "ground_state": {"method": "r²SCAN+rVV10", "program": "our DFT code", "energy_above_hull_meV_per_atom": 3, "magnetic_order": "none"}, "notes_on_the_results": {"notes": ["The remaining notes are on the crystal's structure and ground state.", "At its size, the gap in r²SCAN+rVV10 is typically 20 to 40% too narrow, by our tests, and can be under half the real one."]}, "run_times": {"this_property": ["Our DFT code, r²SCAN+rVV10 single point with Bader charges (11 atoms, 72 k-points): 46 s on 4 vCPUs (Intel Xeon)."]}}